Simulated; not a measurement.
{"formula": "Cs7Fe2O8", "space_group": "P2_1/c", "property": "band gap and magnetic moments under pressure", "method": {"name": "r²SCAN+U (U = 2.5 eV on Fe), from cells of slightly less and more volume with the shape and atoms relaxed, at 0 K", "program": "dft", "known_error": "In our tests of r²SCAN on nine mostly stiff crystals without moments, the gap's dE/d ln V was on average 1.0 eV from the measured one and its dE/dP 7 meV per GPa, though a soft crystal's error per GPa can be many times that, and those tests say nothing of a magnet's slopes."}, "notes": ["The remaining notes are on the crystal's structure and ground state.", "In our tests on oxides, the gap in r²SCAN with a U missed measured ones by 0.5 eV on average, and was about as often too wide as too narrow.", "r²SCAN+U can choose the wrong magnetic order, or give one to a crystal that really has none."], "caution": "Some of these results are doubtful; see the notes after them.", "values": {"gap_slope_with_pressure_meV_per_GPa": -9.4, "gap_slope_with_log_volume_eV": 0.24, "least_direct_gap_slope_with_log_volume_eV": 0.24, "log_moment_slope_with_log_volume": 0.09, "hydrostatic_bulk_modulus_GPa": 25.9}, "structure": {"cell": {"a": 6.632, "b": 11.084, "c": 21.747, "beta": 92.32}, "sites": [["Cs", "4e", 0.1024, 0.0561, 0.1251], ["Cs", "4e", 0.114, 0.6675, 0.8039], ["Cs", "4e", 0.1992, 0.0594, 0.451], ["Cs", "4e", 0.2798, 0.7167, 0.1334], ["Cs", "4e", 0.307, 0.1074, 0.9665], ["Cs", "4e", 0.3735, 0.5039, 0.2872], ["Cs", "4e", 0.394, 0.1459, 0.61], ["Fe", "4e", 0.2236, 0.1662, 0.2914], ["Fe", "4e", 0.2194, 0.726, 0.4722], ["O", "4e", 0.0044, 0.696, 0.9365], ["O", "4e", -0.0078, 0.5885, 0.2314], ["O", "4e", 0.1789, 0.2158, 0.8403], ["O", "4e", 0.2111, 0.6153, 0.5323], ["O", "4e", 0.3124, 0.641, 0.4076], ["O", "4e", 0.3355, 0.2414, 0.2324], ["O", "4e", 0.3675, 0.049, 0.3216], ["O", "4e", 0.3658, 0.6547, 0.0093]], "relaxed_in": "r²SCAN+U (U = 2.5 eV on Fe)", "starting_structure": "a calculated one from the Materials Cloud three-dimensional crystals database, as copied in the data set Massive Atomic Diversity"}, "ground_state": {"method": "r²SCAN+U", "program": "dft", "energy_above_hull_meV_per_atom": 0, "band_gap_eV": 0.42, "magnetic_order": "ferromagnetic", "kind_of_order_is_decided_in_this_method": false}, "notes_on_the_results": {"notes": ["With 2% less and more volume (steps of 0.02 in ln V), and the shape and atoms relaxed, in the same magnetic order, the pressure changes by +0.54 and −0.49 GPa, which is a bulk modulus of 25.9 GPa. Each 1% of volume changes a by 0.51%, b by 0.29% and c by 0.21%, and the angles too.", "The r²SCAN+U gap changes by −2 meV when squeezed and by +8 meV when stretched, so dE/d ln V is 0.24 eV and dE/dP is −9.4 meV per GPa. The two sides differ, so that slope is rough.", "The gap stays direct, so the least direct gap has nearly the same slope.", "The integral of the spin density's size, which is 0.45 μB per atom, changes by −0.18% when squeezed and by +0.18% when stretched, so d ln m/d ln V is 0.09. The net moment doesn't change.", "A slope of under 1 eV in the volume is within the method's error, so even its sign is unsure.", "The remaining notes are on the crystal's structure and ground state.", "The magnetic order is undecided, since the lowest states are too close to rank with confidence."]}, "run_times": {"this_property": ["r²SCAN+U relaxation in a fixed cell, 7 runs (68 atoms, 30 k-points, spin-polarised): from 3.2 min (7 steps) to 8.1 min (5 steps) on 16 vCPUs, summing to 32 min.", "r²SCAN+U single point with band energies, 3 runs (68 atoms, 30 k-points, spin-polarised): from 78 s (bands at 23 k-points) to 1.8 min (bands at 22 k-points) on 16 vCPUs (AMD EPYC), summing to 4.5 min.", "Together these used 9.8 vCPU-hours."]}}